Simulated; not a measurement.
{"material": "amorphous In₆₈Ga₂₀Zn₁₂ oxide", "family": "amorphous oxide semiconductors", "design": {"base": "In", "second": "Zn", "second_percent": 12, "third": "Ga", "third_percent": 20, "fourth": null, "fourth_percent": 0}, "nominal_atomic_percent": {"Ga": 8.2, "In": 27.87, "O": 59.02, "Zn": 4.92}, "method": "One cell of this glass, which learned potentials quenched from the melt and DFT then relaxed. One cell's values scatter about the glass's. Springs kept the hot anions from pairing. So fast a quench leaves more disorder than a real glass has, and the composition may really crystallise or unmix. VASP then calculated the cells in r²SCAN+rVV10 at one k-point, without spin. A cell counts as relaxed if no force is over 0.15 eV/Å. A learned potential proposes how the ions follow a strain or a field, and directions in which it slides are pinned. That can leave one cell's modulus a fifth too high. The moduli are Voigt's averages, an upper bound. Neighbours are counted within 1.32 times the cation's usual distance to its three nearest anions, and their means are over the cations. The mean bond length averages each kind of bond's median. The formation energy is from the elements' crystals and molecules, whose runs had their own cutoff and k-meshes, with no correction. The electrons' responses are plain r²SCAN's. ε∞ is from our DFT code, by perturbation theory on a 3×3×3 mesh, with the cells as VASP had relaxed them. The ions' part of κ is VASP's, with Born charges from a finite field at one k-point. The spectrum is VASP's, of independent electrons on a 3×3×3 mesh, with the empty bands raised by HSE06's shift. Tauc's line is fitted where α is 30,000 to 200,000 per cm, and no gap is given where it ends well below the cells' lowest transitions. The index is at 633 nm, from our DFT code's ε∞, with that spectrum's dispersion.", "check_against_measurements": {"summary": "Against measurements on dense films and bulk glasses of oxides and oxynitrides, this method's mean error, and its root-mean-square error in a change, were: density 1% low and 5% (45 cases); Young's modulus 18% low and 21% (29 cases); index 1% high and 3% (34 cases); dielectric constant κ 3% low and 37% (76 cases); Tauc gap 13% low and 23% (31 cases, and 1 with no value). Over amorphous materials of all sorts, they were 1% high and 2% for 50 bond lengths, and 1% high and 13% for 53 coordination numbers. No formation energy or thermal conductivity was compared. Those cases had ε∞ from VASP's finite field at one k-point, so the index and κ with our DFT code's ε∞ haven't been compared with measurements.", "properties": {"density": {"bar": "met", "least_change_taken_as_resolved": "12%"}, "Young's modulus": {"bar": "missed, with an error in a change of 21% (23% among films), against a bar of 11% and 64% for predicting no change", "least_change_taken_as_resolved": "26%"}, "refractive index": {"bar": "missed, with an error in a change of 4.1% among films, against a bar of 3.5% and 19% for predicting no change", "least_change_taken_as_resolved": "7%"}, "dielectric constant κ": {"bar": "missed, with an error in a change of 37% (45% among films), against a bar of 15% and 90% for predicting no change", "least_change_taken_as_resolved": "57%"}, "mean bond length": {"bar": "missed, with an error in a change of 2.7% among films, against a bar of 2% and 22% for predicting no change", "least_change_taken_as_resolved": "4%"}, "mean coordination number": {"bar": "missed, with an error in a change of 13% (15% among films), against a bar of 10% and 69% for predicting no change", "least_change_taken_as_resolved": "17%"}}}, "atoms_in_the_cell": {"Ga": 9, "In": 27, "O": 59, "Zn": 5}, "density_g_per_cm3": 6.55, "youngs_modulus_gpa": 102.917, "mean_coordination": 5.171, "mean_bond_length_angstrom": 2.091, "formation_energy_ev_per_atom": -1.815, "static_dielectric_constant": 15.792, "refractive_index": 2.163, "bulk_modulus_gpa": 105.852, "shear_modulus_gpa": 38.461, "electronic_dielectric_constant": 4.395, "hse06_gap_between_levels_at_gamma_ev": 2.363, "failures": [], "structure_from_the_learned_potential": {"cubic_cell_side_angstrom": 10.846, "positions_angstrom": {"Ga": [[3.172, 0.773, 7.811], [10.286, 5.952, 4.351], [4.284, 4.361, 2.818], [4.11, 3.811, 7.639], [0.606, 4.336, 1.706], [4.338, 2.233, 4.99], [2.237, 7.274, 3.127], [6.621, 6.892, 7.268], [1.48, 3.728, 4.987]], "In": [[9.927, 2.189, 3.126], [8.675, 6.523, 1.5], [6.146, 10.326, 6.724], [0.231, 10.139, 8.657], [8.71, 1.251, 9.114], [3.425, 2.337, 0.343], [2.861, 5.626, 10.677], [7.026, 4.685, 4.329], [0.115, 0.94, 5.912], [0.366, 7.898, 0.317], [6.046, 4.949, 10.132], [10.668, 9.225, 3.321], [1.183, 3.217, 8.645], [3.541, 8.238, 8.693], [2.754, 9.463, 5.616], [8.314, 8.452, 9.324], [5.163, 7.225, 1.774], [2.978, 9.89, 0.821], [7.404, 7.928, 4.24], [0.637, 6.51, 7.332], [5.88, 0.005, 10.161], [9.058, 5.048, 9.534], [6.513, 2.272, 1.643], [3.726, 6.302, 5.913], [7.344, 1.606, 4.488], [0.274, 0.911, 0.497], [8.22, 10.148, 1.281]], "O": [[4.781, 6.51, 10.652], [9.589, 0.103, 7.324], [3.107, 3.47, 3.982], [7.622, 1.232, 0.157], [2.282, 7.843, 7.024], [2.875, 4.578, 8.753], [2.184, 0.934, 1.475], [7.092, 7.842, 2.199], [0.282, 4.42, 3.616], [0.935, 2.039, 4.257], [9.181, 8.805, 4.728], [10.033, 0.216, 2.132], [7.809, 4.862, 0.393], [7.803, 3.418, 5.787], [0.639, 7.291, 4.054], [2.775, 1.786, 9.282], [6.918, 9.157, 10.711], [10.509, 2.836, 1.263], [1.122, 9.889, 10.52], [9.606, 8.499, 1.668], [5.903, 1.49, 5.965], [3.448, 7.79, 4.456], [9.922, 5.714, 6.135], [7.392, 8.652, 7.434], [10.303, 8.256, 7.942], [1.154, 10.256, 4.538], [0.123, 5.028, 8.798], [5.557, 5.639, 3.161], [8.555, 3.258, 8.409], [2.027, 3.897, 0.57], [2.024, 7.334, 9.929], [0.017, 5.984, 1.305], [6.807, 6.45, 5.547], [3.997, 9.878, 9.833], [5.531, 2.9, 3.64], [8.629, 5.993, 3.543], [6.742, 0.66, 8.367], [9.348, 10.209, 10.011], [3.417, 2.283, 6.708], [3.134, 5.98, 2.12], [5.547, 3.46, 8.768], [4.107, 10.111, 7.194], [4.894, 3.778, 1.038], [4.825, 7.084, 7.571], [10.846, 1.606, 9.403], [0.424, 2.977, 6.631], [4.818, 4.524, 6.108], [1.638, 8.607, 1.967], [7.999, 3.071, 2.986], [6.108, 9.434, 4.886], [9.402, 7.043, 10.321], [4.424, 9.117, 2.052], [4.899, 1.007, 0.826], [1.599, 10.829, 7.198], [1.899, 5.257, 5.977], [7.334, 6.109, 8.748], [3.808, 0.464, 4.357], [9.27, 1.035, 4.718], [6.918, 0.362, 2.746]], "Zn": [[6.783, 2.791, 7.394], [2.167, 0.842, 3.419], [9.479, 3.882, 6.68], [9.233, 9.145, 6.542], [5.249, 10.29, 3.343]]}}, "structure_relaxed_by_dft": {"cubic_cell_side_angstrom": 10.821, "positions_angstrom": {"Ga": [[3.174, 0.76, 7.796], [10.255, 5.955, 4.371], [4.27, 4.38, 2.777], [4.093, 3.8, 7.616], [0.608, 4.325, 1.717], [4.337, 2.286, 4.98], [2.236, 7.263, 3.116], [6.605, 6.863, 7.258], [1.478, 3.718, 4.99]], "In": [[9.911, 2.181, 3.121], [8.654, 6.505, 1.507], [6.143, 10.32, 6.706], [0.239, 10.1, 8.632], [8.69, 1.238, 9.086], [3.42, 2.332, 0.347], [2.827, 5.615, 10.65], [6.998, 4.67, 4.303], [0.12, 0.928, 5.9], [0.358, 7.886, 0.311], [6.006, 4.957, 10.101], [10.645, 9.214, 3.322], [1.184, 3.198, 8.628], [3.553, 8.186, 8.688], [2.761, 9.43, 5.605], [8.303, 8.423, 9.303], [5.163, 7.245, 1.737], [2.968, 9.882, 0.82], [7.364, 7.905, 4.228], [0.669, 6.494, 7.361], [5.858, 0.008, 10.139], [9.038, 5.011, 9.54], [6.525, 2.292, 1.622], [3.761, 6.257, 5.862], [7.335, 1.601, 4.479], [0.256, 0.897, 0.491], [8.181, 10.096, 1.293]], "O": [[4.74, 6.54, 10.595], [9.556, 0.091, 7.311], [3.092, 3.49, 3.948], [7.607, 1.225, 0.149], [2.284, 7.842, 7.016], [2.867, 4.575, 8.739], [2.172, 0.942, 1.467], [7.086, 7.873, 2.178], [0.266, 4.413, 3.627], [0.934, 2.03, 4.244], [9.159, 8.746, 4.718], [10.005, 0.21, 2.137], [7.762, 4.842, 0.415], [7.802, 3.42, 5.764], [0.646, 7.285, 4.063], [2.772, 1.77, 9.274], [6.881, 9.12, 10.67], [10.478, 2.829, 1.247], [1.13, 9.865, 10.492], [9.589, 8.474, 1.674], [5.888, 1.51, 5.954], [3.471, 7.763, 4.438], [9.909, 5.722, 6.164], [7.355, 8.625, 7.419], [10.269, 8.226, 7.942], [1.165, 10.228, 4.535], [0.129, 5.002, 8.807], [5.55, 5.666, 3.125], [8.534, 3.248, 8.401], [2.024, 3.876, 0.574], [1.978, 7.299, 9.862], [0.029, 5.978, 1.313], [6.717, 6.428, 5.521], [3.992, 9.843, 9.813], [5.527, 2.931, 3.596], [8.595, 5.99, 3.551], [6.729, 0.66, 8.348], [9.335, 10.175, 10.012], [3.377, 2.278, 6.691], [3.118, 5.966, 2.091], [5.529, 3.45, 8.748], [4.116, 10.069, 7.179], [4.886, 3.795, 0.994], [4.798, 6.971, 7.581], [10.817, 1.596, 9.371], [0.425, 2.963, 6.619], [4.818, 4.436, 6.041], [1.636, 8.596, 1.956], [8.0, 3.073, 2.978], [6.101, 9.432, 4.873], [9.371, 7.007, 10.309], [4.406, 9.115, 2.053], [4.895, 1.011, 0.846], [1.597, 10.798, 7.18], [1.926, 5.237, 5.994], [7.328, 6.073, 8.733], [3.813, 0.494, 4.35], [9.252, 1.004, 4.71], [6.912, 0.374, 2.733]], "Zn": [[6.771, 2.808, 7.368], [2.176, 0.843, 3.407], [9.463, 3.879, 6.678], [9.202, 9.109, 6.528], [5.233, 10.303, 3.328]]}}, "run_times": ["r²SCAN response to a field in our DFT code, 4 runs (100 atoms): 28 to 33 s each on one H100."]}